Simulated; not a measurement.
{"formula": "NaErS2", "space_group": "R-3m", "property": "point defect", "of": {"defect": "interstitial S"}, "method": {"name": "HSE06 supercell at one k-point, with the atoms held where r²SCAN left them after a search in PBEsol, and corrected for its size", "program": "VASP 6.6.1, with our DFT code for the band gap and the permittivities, and pydefect 0.10.1 for the correction"}, "notes": ["Charges from +2 to −2 were calculated, in a supercell of 48 atoms whose images lie 10.5 Å apart. There, at one mean-value k-point, away from Γ, VASP relaxed 16 defect structures with PBEsol, and then, with r²SCAN, the best at each charge that the defect held. A relaxation stops, often at its first step in the second functional, once it is predicted to gain under 4 meV more in the first or 8 meV in the second, and that gain is counted. One that runs out of steps may have up to 50 meV left. The size correction (after Kumagai and Oba) uses a static permittivity of 8.4 to 14.3 by axis.", "Each charge's spin was chosen at a k-point that splits degenerate levels, and in PBEsol unless another came close there, so a higher one may be the true one. Only its likeliest places were calculated, so a lower one may have been missed. Only the nearest neighbours are listed, so longer bonds may be left out.", "The remaining notes are on the crystal's structure and ground state.", "Er is calculated as trivalent, with its 4f electrons held in the core, so their moment and levels are left out. Its PAW file is pslibrary's, regenerated with an added f projector that was set by agreement with VASP.", "The gap in r²SCAN is usually too narrow, but the 4f levels that are left out, above all Pr's and Tb's, can really lie inside a wide gap, and make the real one narrower still."], "caution": "Some of these results are doubtful; see the notes after them.", "structure": {"cell": {"a": 3.931, "c": 19.821}, "sites": [["Na", "3a", 0, 0, 0], ["Er", "3b", 0, 0, 0.5], ["S", "6c", 0, 0, 0.2421]], "relaxed_in": "r²SCAN", "starting_structure": "a measured one from the Crystallography Open Database"}, "values": {"host_band_gap_eV": 3.25, "stable_charges": [2, 1, 0, -2], "transition_levels": [{"charges": "+2/+1", "above_valence_band_eV": 0.39, "below_conduction_band_eV": 2.86}, {"charges": "+1/0", "above_valence_band_eV": 0.45, "below_conduction_band_eV": 2.8}, {"charges": "0/-2", "above_valence_band_eV": 3.1, "below_conduction_band_eV": 0.16}]}, "ground_state": {"method": "r²SCAN", "program": "our DFT code", "energy_above_hull_meV_per_atom": 0, "magnetic_order_without_4f_moments": "none"}, "notes_on_the_results": {"notes": ["VASP then ran HSE06 on six of the defect's structures and on the perfect cell, with the atoms held. Those are the states that were stable in r²SCAN or might become so, and the hybrid hasn't tested any other charge. The valence-band top is the perfect cell's highest level, moved by r²SCAN's step from its k-point to the true top, and the gap of 3.3 eV is HSE06's by our DFT code. The 4f electrons of Er are held in the core, so any band edge, level or trapping that they would bring is left out.", "As the Fermi level rises through the gap, the defect's charge goes from +2 to +1, then 0, then −2. (+2/+1) lies 0.39 eV above the valence-band top and 2.86 eV below the conduction-band bottom. (+1/0) lies 0.45 eV above the valence-band top and 2.80 eV below the conduction-band bottom. (0/−2) lies 3.10 eV above the valence-band top and 0.16 eV below the conduction-band bottom. It takes more than one electron at once (negative U), and there the charge −1 lies 0.59 eV higher.", "Counting from the valence-band top, the study from r²SCAN's energies, in the same gap, has (+2/+1) at 0.30 eV; (+1/0) at 0.55 eV; (0/−2) at 3.07 eV.", "At a charge of −2, it has 1 Na at 2.41 Å, 3 Er at 2.56 Å and 3 S at 2.77 to 2.79 Å. At a charge of 0, it has 1 S at 2.06 Å, and one S atom has moved 1.1 Å away from it. At a charge of +1, with one unpaired electron and 65% of the atoms' spin on two S, it has 1 S at 2.01 Å, and one S atom has moved 1.0 Å away from it. At a charge of +2, it has 2 S at 2.15 to 2.18 Å and 1 Na at 2.54 Å, and one Na atom has moved 1.0 Å away from it.", "That near the conduction-band bottom, and at so high a charge, (0/−2) may not lie in the gap at all, given the error of the correction for the cell's size.", "The charge +1 is stable by only 0.03 eV, which is within this method's error, so it may not be stable at all. HSE06 often makes so wide a gap too narrow, by a few tenths of an eV or, in the widest, by over 2 eV, so levels may lie further from one edge or both than is given, and one just inside the true gap may be missed.", "The remaining notes are on the crystal's structure and ground state.", "Learned potentials relaxed some other structures of this formula and put them higher, and DFT didn't calculate them, so one may still be lower."], "on_the_method": {"known_error": "This sort of defect wasn't checked systematically, but donors' levels deeper than 0.1 eV were 0.3 eV from measured ones on average, and anion vacancies' 0.5 eV."}}, "run_times": {"this_property": ["Our DFT code, r²SCAN single point (4 atoms, 108 k-points): 6 s on 4 vCPUs (Intel Xeon).", "Our DFT code, HSE06 single point with band energies (4 atoms, 108 k-points, bands at 1 k-point): 15 s on 16 vCPUs (Intel Xeon).", "Our DFT code, r²SCAN single point with band energies (4 atoms, 256 k-points, bands at 4 k-points): 7 s on 4 vCPUs (Intel Xeon).", "Our DFT code, r²SCAN DFPT Γ-point phonons, permittivity and Born charges with their ground state (4 atoms, 108 k-points, 256-point k-mesh for the field's response in a reduced basis, 400-point k-mesh for the sum of the electric susceptibility): 86 s on 4 vCPUs (AMD EPYC).", "pydefect, finite-size charge corrections, 28 runs: 2 to 4 s each on 4 vCPUs (AMD EPYC), summing to 73 s.", "Its runs, timed or not, include those on the perfect crystal, and the semilocal search for the defect's structures."]}}